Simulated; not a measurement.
{"formula": "CaAg2CuF6", "space_group": "P2_1/c", "property": "magnetic ground state among collinear orders", "method": {"name": "r²SCAN", "program": "dft", "known_error": "On insulators without a U in our tests, it told rightly whether a magnet has a net moment or is an antiferromagnet in 124 of 135, missed measured ordered moments by 0.4 μB on average, and gave an order to 9 of 22 that really have none. Its competing phases and elements may have used any of our builds. Put on one zero, their energies agreed within 0.13 meV per atom in nine of ten, but about one magnetic run in fifty ended in another state."}, "notes": ["The moments are spins alone, and a site's is that within a sphere whose radius is about 0.4 of its atom's shortest bond.", "A label such as F2 counts that element's sites, in the structure's order."], "caution": "Some of these results are doubtful; see the notes after them.", "values": {"magnetic_order": "ferromagnetic", "kind_of_order_is_decided_in_this_method": false, "net_moment_μB_per_formula_unit": 1.0, "magnetisation_T": 0.084, "site_moments_μB": {"Cu": 0.78, "F2": 0.05, "F3": 0.05}, "list_of_orders": [{"order": "spins opposed in all of the Cu–Cu pairs at 5.63 Å, none at 5.68 Å and none at 5.80 Å", "energy_meV_per_magnetic_atom": -0.2}, {"order": "spins opposed in none of the Cu–Cu pairs at 5.63 Å, all at 5.68 Å and half at 5.80 Å", "energy_meV_per_magnetic_atom": -0.2}, {"order": "spins opposed in all of the Cu–Cu pairs at 5.63 Å, none at 5.68 Å and half at 5.80 Å", "energy_meV_per_magnetic_atom": -0.2}, {"order": "spins opposed in all of the Cu–Cu pairs at 5.63 Å, none at 5.68 Å and all at 5.80 Å", "energy_meV_per_magnetic_atom": -0.1}, {"order": "parallel spins", "energy_meV_per_magnetic_atom": 0}]}, "structure": {"cell": {"a": 5.627, "b": 5.683, "c": 10.105, "beta": 121.38}, "sites": [["Ag", "4e", 0.2716, 0.0459, 0.7544], ["Ca", "2a", 0, 0, 0], ["Cu", "2d", 0.5, 0, 0.5], ["F", "4e", 0.1392, 0.0439, 0.2486], ["F", "4e", 0.2873, 0.6904, 0.0589], ["F", "4e", 0.3736, 0.2243, 0.056]], "relaxed_in": "r²SCAN", "starting_structure": "a calculated one from the Alexandria database"}, "ground_state": {"method": "r²SCAN", "program": "dft", "energy_above_hull_meV_per_atom": 52}, "notes_on_the_results": {"notes": ["By their coarse meshes of k-points, the list's energies can be several meV off.", "The lowest orders that were compared lie within 1 meV per magnetic atom of each other, so in this method the crystal would order only below about 10 K, if at all, unless other pairs of spins couple more strongly.", "The magnetic order is undecided, since the lowest states are too close to rank with confidence. One of them has opposed spins and no net moment, and the values are for another.", "No state is clearly lower than this one, of those found from nine collinear starts. The list's distances and energies, per Cu, are from rougher runs with fewer k-points, on the structure relaxed from parallel spins. With the full k-points, and relaxed only where that promised a gain, the best other state lies 0.2 meV per Cu lower. That is so slight that parallel spins are shown by convention. The gap depends on the order: in r²SCAN and on the same k-points, another state, with opposed spins and no net moment, has a gap that is 0.09 eV wider. The list leaves out further states, from 0.0 up.", "Without a U, the gap in r²SCAN of a compound with moments on an open d shell can be several times too narrow."]}}